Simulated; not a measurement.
{"material": "amorphous Al₇₃Y₂₁Si₆ oxynitride with 31% N", "family": "silicate glasses and oxynitrides", "design": {"base": "Al", "second": "Si", "second_percent": 6, "third": "Y", "third_percent": 21, "fourth": null, "fourth_percent": 0, "nitrogen": 31}, "nominal_atomic_percent": {"Al": 31.4, "N": 17.66, "O": 39.32, "Si": 2.58, "Y": 9.03}, "method": "One cell of this glass, which learned potentials quenched from the melt and DFT then relaxed. One cell's values scatter about the glass's. Springs kept the hot anions from pairing. So fast a quench leaves more disorder than a real glass has, and the composition may really crystallise or unmix. VASP then calculated the cells in r²SCAN+rVV10 at one k-point, without spin. A cell counts as relaxed if no force is over 0.15 eV/Å. A learned potential proposes how the ions follow a strain or a field, and directions in which it slides are pinned. That can leave one cell's modulus a fifth too high. The moduli are Voigt's averages, an upper bound. Neighbours are counted within 1.32 times the cation's usual distance to its three nearest anions, and their means are over the cations. The mean bond length averages each kind of bond's median. The formation energy is from the elements' crystals and molecules, whose runs had their own cutoff and k-meshes, with no correction. The electrons' responses are plain r²SCAN's. The spectrum is of independent electrons on a finer mesh, with the empty bands raised by HSE06's shift. Tauc's line is fitted where α is 30,000 to 200,000 per cm, and no gap is given where it ends well below the cells' lowest transitions. The index is at 633 nm, from ε∞ in a finite field, with that spectrum's dispersion.", "check_against_measurements": {"summary": "Against measurements on dense films and bulk glasses of oxides and oxynitrides, this method's mean error, and its root-mean-square error in a change, were: density 1% low and 5% (45 cases); Young's modulus 18% low and 21% (29 cases); index 1% high and 3% (34 cases); dielectric constant κ 3% low and 37% (76 cases); Tauc gap 13% low and 23% (31 cases, and 1 with no value). Over amorphous materials of all sorts, they were 1% high and 2% for 50 bond lengths, and 1% high and 13% for 53 coordination numbers. No formation energy or thermal conductivity was compared.", "properties": {"density": {"bar": "met", "least_change_taken_as_resolved": "12%"}, "Young's modulus": {"bar": "missed, with an error in a change of 21% (23% among films), against a bar of 11% and 64% for predicting no change", "least_change_taken_as_resolved": "26%"}, "refractive index": {"bar": "missed, with an error in a change of 4.1% among films, against a bar of 3.5% and 19% for predicting no change", "least_change_taken_as_resolved": "7%"}, "dielectric constant κ": {"bar": "missed, with an error in a change of 37% (45% among films), against a bar of 15% and 90% for predicting no change", "least_change_taken_as_resolved": "45%"}, "Tauc gap": {"bar": "missed, with an error in a change of 23%, against a bar of 9% and 39% for predicting no change", "least_change_taken_as_resolved": "26%"}, "mean bond length": {"bar": "missed, with an error in a change of 2.7% among films, against a bar of 2% and 22% for predicting no change", "least_change_taken_as_resolved": "4%"}, "mean coordination number": {"bar": "missed, with an error in a change of 13% (15% among films), against a bar of 10% and 69% for predicting no change", "least_change_taken_as_resolved": "17%"}}}, "atoms_in_the_cell": {"Al": 31, "N": 18, "O": 39, "Si": 3, "Y": 9}, "density_g_per_cm3": 3.674, "youngs_modulus_gpa": 160.424, "mean_coordination": 4.651, "mean_bond_length_angstrom": 1.964, "formation_energy_ev_per_atom": -2.685, "static_dielectric_constant": 11.394, "refractive_index": 1.904, "tauc_gap_ev": 4.672, "bulk_modulus_gpa": 119.116, "shear_modulus_gpa": 62.885, "electronic_dielectric_constant": 3.528, "hse06_gap_between_levels_at_gamma_ev": 4.266, "failures": [], "structure_from_the_learned_potential": {"cubic_cell_side_angstrom": 10.572, "positions_angstrom": {"Al": [[9.469, 5.915, 8.531], [6.826, 7.421, 5.693], [7.659, 10.442, 10.537], [5.45, 1.663, 2.873], [0.539, 10.533, 9.937], [2.852, 0.372, 7.601], [9.726, 8.828, 4.814], [5.14, 9.826, 1.279], [7.383, 1.469, 7.585], [9.534, 3.55, 3.377], [9.44, 5.095, 1.284], [2.23, 9.628, 5.075], [5.187, 0.073, 8.937], [3.335, 2.123, 5.016], [10.343, 0.789, 7.167], [9.132, 0.563, 2.04], [7.621, 9.532, 7.158], [7.291, 2.967, 1.078], [9.359, 5.968, 5.524], [3.299, 5.628, 8.657], [4.382, 8.118, 7.597], [1.792, 7.07, 6.092], [1.213, 4.356, 10.036], [0.003, 8.434, 7.58], [0.813, 1.84, 1.065], [0.241, 1.049, 4.062], [9.646, 3.004, 9.066], [1.882, 4.014, 2.511], [4.449, 3.043, 7.75], [2.656, 10.06, 2.291], [0.633, 6.597, 3.108]], "N": [[8.174, 4.118, 2.176], [10.287, 1.973, 2.562], [7.009, 0.056, 8.757], [6.011, 8.522, 6.908], [0.759, 8.81, 5.837], [6.314, 3.053, 7.544], [9.416, 10.113, 0.519], [4.333, 7.067, 9.061], [1.879, 3.284, 0.805], [5.432, 3.069, 1.583], [7.545, 5.788, 5.366], [0.251, 4.91, 2.504], [9.219, 10.453, 3.92], [3.244, 0.422, 5.825], [10.382, 6.533, 7.024], [1.878, 0.303, 0.723], [7.191, 0.469, 6.059], [0.736, 8.706, 9.257]], "O": [[8.134, 2.39, 4.355], [7.568, 1.205, 1.296], [3.852, 8.65, 1.426], [8.591, 4.446, 8.07], [10.372, 1.801, 10.17], [6.561, 0.381, 3.527], [2.146, 2.98, 3.988], [3.783, 3.961, 9.07], [10.015, 4.921, 10.164], [9.744, 7.16, 4.048], [2.49, 5.702, 7.059], [5.525, 4.928, 3.717], [9.428, 9.85, 7.506], [3.355, 9.059, 3.804], [3.367, 3.198, 6.41], [1.215, 0.615, 8.212], [5.023, 0.443, 0.026], [4.992, 2.297, 4.426], [1.5, 10.517, 3.618], [3.393, 4.995, 2.326], [5.913, 7.808, 4.14], [4.275, 0.454, 2.39], [1.904, 6.475, 4.376], [8.518, 7.232, 9.193], [5.589, 6.032, 1.522], [7.834, 2.99, 9.902], [2.003, 5.879, 9.854], [9.097, 1.907, 7.762], [0.357, 1.593, 5.727], [6.639, 9.094, 0.715], [3.795, 9.628, 8.435], [9.969, 4.359, 5.006], [4.09, 1.452, 8.434], [3.296, 8.104, 6.191], [1.1, 7.637, 1.736], [8.569, 6.642, 1.323], [8.295, 8.445, 5.781], [0.687, 3.644, 8.44], [6.347, 5.049, 9.499]], "Si": [[7.842, 0.769, 4.537], [7.155, 3.975, 8.723], [4.991, 4.628, 2.192]], "Y": [[9.893, 8.03, 0.336], [2.557, 7.963, 10.316], [5.19, 9.876, 5.082], [7.322, 6.276, 3.051], [6.4, 7.023, 10.15], [3.907, 7.062, 3.342], [1.199, 3.97, 6.31], [6.623, 3.755, 5.265], [3.692, 2.212, 0.101]]}}, "structure_relaxed_by_dft": {"cubic_cell_side_angstrom": 10.549, "positions_angstrom": {"Al": [[9.476, 5.898, 8.511], [6.806, 7.402, 5.7], [7.628, 10.43, 10.517], [5.45, 1.648, 2.855], [0.535, 10.516, 9.901], [2.843, 0.377, 7.586], [9.701, 8.796, 4.807], [5.134, 9.8, 1.288], [7.368, 1.465, 7.566], [9.517, 3.54, 3.362], [9.408, 5.093, 1.278], [2.227, 9.596, 5.067], [5.175, 0.059, 8.909], [3.333, 2.12, 4.996], [10.32, 0.798, 7.148], [9.102, 0.554, 2.039], [7.607, 9.503, 7.155], [7.269, 2.97, 1.074], [9.339, 5.944, 5.521], [3.289, 5.616, 8.651], [4.361, 8.093, 7.579], [1.777, 7.051, 6.084], [1.221, 4.342, 10.012], [10.538, 8.415, 7.561], [0.814, 1.826, 1.065], [0.236, 1.037, 4.051], [9.632, 3.001, 9.045], [1.877, 4.012, 2.505], [4.431, 3.038, 7.744], [2.638, 10.022, 2.282], [0.633, 6.587, 3.103]], "N": [[8.149, 4.117, 2.182], [10.259, 1.96, 2.55], [6.998, 0.049, 8.734], [6.001, 8.497, 6.925], [0.753, 8.778, 5.822], [6.296, 3.047, 7.536], [9.389, 10.106, 0.507], [4.329, 7.048, 9.043], [1.875, 3.271, 0.807], [5.415, 3.071, 1.576], [7.521, 5.773, 5.372], [0.247, 4.906, 2.484], [9.197, 10.412, 3.909], [3.236, 0.425, 5.811], [10.384, 6.512, 7.002], [1.877, 0.296, 0.714], [7.169, 0.46, 6.047], [0.735, 8.69, 9.232]], "O": [[8.109, 2.366, 4.324], [7.537, 1.21, 1.301], [3.848, 8.626, 1.431], [8.58, 4.444, 8.049], [10.367, 1.795, 10.137], [6.54, 0.346, 3.51], [2.15, 2.979, 3.97], [3.757, 3.948, 9.065], [9.992, 4.903, 10.138], [9.713, 7.133, 4.039], [2.503, 5.692, 7.045], [5.499, 4.933, 3.715], [9.409, 9.841, 7.491], [3.351, 9.044, 3.788], [3.36, 3.187, 6.396], [1.21, 0.618, 8.192], [5.034, 0.429, 0.025], [4.994, 2.275, 4.412], [1.491, 10.483, 3.608], [3.376, 4.999, 2.315], [5.893, 7.796, 4.153], [4.247, 0.463, 2.372], [1.894, 6.444, 4.374], [8.518, 7.229, 9.147], [5.578, 6.033, 1.518], [7.827, 2.983, 9.88], [1.989, 5.878, 9.839], [9.076, 1.914, 7.737], [0.354, 1.594, 5.707], [6.634, 9.07, 0.726], [3.773, 9.601, 8.414], [9.94, 4.34, 4.99], [4.087, 1.442, 8.415], [3.289, 8.091, 6.163], [1.108, 7.665, 1.767], [8.532, 6.636, 1.3], [8.275, 8.421, 5.778], [0.693, 3.645, 8.412], [6.344, 5.044, 9.497]], "Si": [[7.819, 0.745, 4.524], [7.145, 3.974, 8.703], [4.973, 4.625, 2.182]], "Y": [[9.879, 8.024, 0.337], [2.563, 7.969, 10.289], [5.175, 9.848, 5.073], [7.3, 6.29, 3.046], [6.4, 7.026, 10.121], [3.898, 7.044, 3.343], [1.208, 3.964, 6.28], [6.614, 3.742, 5.239], [3.669, 2.179, 0.112]]}}, "run_times": ["melt and quench on the learned potential PET-MAD-S 1.6 (with VASP's single points, to correct its pressure), 6 runs (100 atoms): 2,697 to 6,159 s each on 4 vCPUs (AMD EPYC, Intel Xeon).", "r²SCAN+rVV10 relaxation in VASP, 6 runs (100 atoms): 226 to 430 s each on 16 vCPUs (AMD EPYC, Intel Xeon).", "r²SCAN response to a field in VASP, 4 runs (100 atoms): 1,004 to 1,939 s each on 16 vCPUs (AMD EPYC, Intel Xeon).", "r²SCAN+rVV10 force constants in VASP, 4 runs (100 atoms): 459 to 830 s each on 16 vCPUs (AMD EPYC, Intel Xeon).", "r²SCAN+rVV10 elastic constants in VASP, 6 runs (100 atoms): 644 to 913 s each on 16 vCPUs (AMD EPYC, Intel Xeon).", "HSE06 levels in VASP, 4 runs (100 atoms): 139 to 215 s each on 16 vCPUs (AMD EPYC).", "r²SCAN optical spectrum in VASP, 4 runs (100 atoms): 428 to 762 s each on 16 vCPUs (AMD EPYC, Intel Xeon)."]}